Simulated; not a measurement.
{"series": "The resistivity of foreign atoms on the La site of Al2La", "what_changes": "the foreign element", "about": "These values are gathered from the members' own records, and the series may have further members that aren't given here. A pair of members is compared in the methods that have both. The methods disagree on it if two put it in opposite orders, each by more than any stated margin, and it's otherwise too close to tell if one is within that margin. Signs are counted likewise. A percentage is null where the mean size is within the margin. Agreement between methods doesn't show that they're right.", "quantities": [{"quantity": "the added resistivity in the dilute limit, in µΩ·cm per at.%, as a mean over directions", "methods_and_checks": ["The cold residual resistivity of a lone relaxed defect, by plane-wave PAW DFT, with no spin–orbit coupling. This method passed its lab check on elemental metals. The main method differed from the measured residual resistivities of 67 solutes and vacancies, in 12 elemental metals, by 30% on average, where our limit for passing is 35%. The 6 vacancies were off by a factor of 1.6 on average (5 too high), and the 12 solutes in cobalt by a factor of 1.6 on average (11 too low). The worst was a magnetic solute, too low by a factor of 4.9 in r²SCAN, but within a quarter in three other functionals. The main method differed from 6 less certain values, among them Ru's only two, by a factor of 2.3 on average. We found no measurement for Rh, Ir or a compound."], "members": [{"member": "C bound to a vacancy on the La site", "note": "A host atom has moved 0.80 Å from its site, so the name says only how the defect began, and the method is less reliable for it.", "r²SCAN": 67.4, "PBEsol": 65.8, "RPBE": 67.1, "LAK": 69.5}, {"member": "N beside a vacancy on the La site", "r²SCAN": 54.8, "PBEsol": 51.8, "RPBE": 54.1, "LAK": 58.7}, {"member": "O bound to a vacancy on the La site", "r²SCAN": 45.3, "PBEsol": 43.1, "RPBE": 45.5, "LAK": 48.9}, {"member": "Cl", "r²SCAN": 52.7, "PBEsol": 48.3, "RPBE": 52.4, "LAK": 58.1}], "agreement": {"margin": 0.1, "all methods": {"on_each_member's_sign": {"agree": 4, "disagree": 0}, "on_each_pair's_order": {"agree": 6, "disagree": 0}}, "PBEsol against r²SCAN": {"on_each_member's_sign": {"agree": 4, "disagree": 0}, "on_each_pair's_order": {"agree": 6, "disagree": 0}, "mean_difference": -2.8, "mean_absolute_difference_as_percent_of_the_mean_size": 5.1, "mean_absolute_difference_in_changes_between_members_as_percent_of_their_mean_size": 13.5}, "RPBE against r²SCAN": {"on_each_member's_sign": {"agree": 4, "disagree": 0}, "on_each_pair's_order": {"agree": 6, "disagree": 0}, "mean_difference": -0.275, "mean_absolute_difference_as_percent_of_the_mean_size": 0.7, "mean_absolute_difference_in_changes_between_members_as_percent_of_their_mean_size": 3.9}, "LAK against r²SCAN": {"on_each_member's_sign": {"agree": 4, "disagree": 0}, "on_each_pair's_order": {"agree": 6, "disagree": 0}, "mean_difference": 3.75, "mean_absolute_difference_as_percent_of_the_mean_size": 6.8, "mean_absolute_difference_in_changes_between_members_as_percent_of_their_mean_size": 14.9}}}]}